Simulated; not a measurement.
{"series": "Ions by the loss of Cl from IrCl₄₋ₙBrₙ, in the gas", "what_changes": "the number of Cl ligands that Br replaces, n", "about": "These values are gathered from the members' own records, and the series may have further members that aren't given here. A pair of members is compared in the methods that have both. The methods disagree on it if two put it in opposite orders, each by more than any stated margin, and it's otherwise too close to tell if one is within that margin. Signs are counted likewise. A percentage is null where the mean size is within the margin. Agreement between methods doesn't show that they're right.", "quantities": [{"quantity": "the threshold at 0 K of dissociative attachment, with the electron on what is lost, in eV", "methods_and_checks": ["A threshold is the least energy that an electron has to bring for the parts at rest, with no barrier or resonance calculated, and a negative one means that the step gives out energy. Single points in PySCF, in a triple-zeta basis with diffuse functions (quadruple zeta for CCSD(T)), on ωB97X-D3(BJ) structures, with a shared spin–orbit shift and, unless the value is vertical, zero-point energy. A member may never have been made. Each ion has the lowest form that any start reached. Other isomers weren't searched for, and may lie lower. Thresholds of attachment aren't checked against measurements."], "members": [{"member": "e⁻ + IrCl4 → IrCl3 + Cl⁻", "ωB97M-V": -1.5, "PBE0-D3(BJ)": -1.17, "r²SCAN-D4": -0.94, "B2GP-PLYP-D3(BJ)": -1.25, "CCSD(T)": -1.36}, {"member": "e⁻ + IrCl3Br → IrCl2Br + Cl⁻", "note": "The doublet of IrCl3Br lies too close to its quartet to be sure of its spin.", "ωB97M-V": -1.53, "PBE0-D3(BJ)": -1.2, "r²SCAN-D4": -0.98, "B2GP-PLYP-D3(BJ)": -1.29, "CCSD(T)": -1.42}, {"member": "e⁻ + IrCl2Br2 → IrClBr2 + Cl⁻", "note": "The methods disagree on the spin of IrCl2Br2: the quartet is lower in PBE0-D3(BJ) and r²SCAN-D4, by up to 0.22 eV. The relaxed IrCl2Br2 is taken as the doublet in every method.", "ωB97M-V": -1.4, "PBE0-D3(BJ)": -1.23, "r²SCAN-D4": -1.14, "B2GP-PLYP-D3(BJ)": -1.16, "CCSD(T)": -1.35}, {"member": "e⁻ + IrClBr3 → IrBr3 + Cl⁻", "note": "The methods disagree on the spin of IrClBr3: the quartet is lower in PBE0-D3(BJ) and r²SCAN-D4, by up to 0.16 eV. The relaxed IrClBr3 is taken as the doublet in every method.", "ωB97M-V": -1.37, "PBE0-D3(BJ)": -1.19, "r²SCAN-D4": -1.1, "B2GP-PLYP-D3(BJ)": -1.11, "CCSD(T)": -1.32}], "agreement": {"margin": 0.05, "all methods": {"on_each_member's_sign": {"agree": 4, "disagree": 0}, "on_each_pair's_order": {"agree": 0, "disagree": 4, "too_close_to_tell": 2}}, "PBE0-D3(BJ) against ωB97M-V": {"on_each_member's_sign": {"agree": 4, "disagree": 0}, "on_each_pair's_order": {"agree": 0, "disagree": 1, "too_close_to_tell": 5}, "mean_difference": 0.253, "mean_absolute_difference_as_percent_of_the_mean_size": 17.4, "mean_absolute_difference_in_changes_between_members_as_percent_of_their_mean_size": 108.6}, "r²SCAN-D4 against ωB97M-V": {"on_each_member's_sign": {"agree": 4, "disagree": 0}, "on_each_pair's_order": {"agree": 0, "disagree": 4, "too_close_to_tell": 2}, "mean_difference": 0.41, "mean_absolute_difference_as_percent_of_the_mean_size": 28.3, "mean_absolute_difference_in_changes_between_members_as_percent_of_their_mean_size": 203.4}, "B2GP-PLYP-D3(BJ) against ωB97M-V": {"on_each_member's_sign": {"agree": 4, "disagree": 0}, "on_each_pair's_order": {"agree": 4, "disagree": 0, "too_close_to_tell": 2}, "mean_difference": 0.247, "mean_absolute_difference_as_percent_of_the_mean_size": 17.1, "mean_absolute_difference_in_changes_between_members_as_percent_of_their_mean_size": 12.1}, "CCSD(T) against ωB97M-V": {"on_each_member's_sign": {"agree": 4, "disagree": 0}, "on_each_pair's_order": {"agree": 2, "disagree": 0, "too_close_to_tell": 4}, "mean_difference": 0.0875, "mean_absolute_difference_as_percent_of_the_mean_size": 6.0, "mean_absolute_difference_in_changes_between_members_as_percent_of_their_mean_size": 56.9}}}, {"quantity": "the threshold at 0 K of dissociative ionisation, in eV", "methods_and_checks": ["A threshold is the least energy that an electron has to bring for the parts at rest, with no barrier or resonance calculated, and a negative one means that the step gives out energy. Single points in PySCF, in a triple-zeta basis with diffuse functions (quadruple zeta for CCSD(T)), on ωB97X-D3(BJ) structures, with a shared spin–orbit shift and, unless the value is vertical, zero-point energy. A member may never have been made. Each ion has the lowest form that any start reached. Other isomers weren't searched for, and may lie lower. The check that follows covers only the members that are marked as within it. On 16 measured thresholds of dissociative ionisation (of halomethanes, three hydrides and three carbonyls), ωB97M-V is off by a mean of 0.25 eV (2.1%), which passes the limit of 3% that was set beforehand, as do its trends."], "members": [{"member": "e⁻ + IrCl4 → IrCl3⁺ + Cl + 2 e⁻", "note": "The quartet of IrCl3⁺ lies too close to its doublet to be sure of its spin.", "ωB97M-V": 11.67, "PBE0-D3(BJ)": 11.73, "r²SCAN-D4": 11.82, "B2GP-PLYP-D3(BJ)": 11.52, "CCSD(T)": 11.59}, {"member": "e⁻ + IrCl3Br → IrCl2Br⁺ + Cl + 2 e⁻", "note": "The methods disagree on the spin of IrCl2Br⁺: the doublet is lower in B2GP-PLYP-D3(BJ), by up to 0.04 eV. The relaxed IrCl2Br⁺ is taken as the quartet in every method. The doublet of IrCl3Br lies too close to its quartet to be sure of its spin.", "ωB97M-V": 11.65, "PBE0-D3(BJ)": 11.66, "r²SCAN-D4": 11.72, "B2GP-PLYP-D3(BJ)": 11.5, "CCSD(T)": 11.58}, {"member": "e⁻ + IrCl2Br2 → IrClBr2⁺ + Cl + 2 e⁻", "note": "The methods disagree on the spin of IrCl2Br2: the quartet is lower in PBE0-D3(BJ) and r²SCAN-D4, by up to 0.22 eV. The relaxed IrCl2Br2 is taken as the doublet in every method. The methods disagree on the spin of IrClBr2⁺: the doublet is lower in B2GP-PLYP-D3(BJ), by up to 0.04 eV. The relaxed IrClBr2⁺ is taken as the quartet in every method.", "ωB97M-V": 11.61, "PBE0-D3(BJ)": 11.46, "r²SCAN-D4": 11.39, "B2GP-PLYP-D3(BJ)": 11.43, "CCSD(T)": 11.47}, {"member": "e⁻ + IrClBr3 → IrBr3⁺ + Cl + 2 e⁻", "note": "The methods disagree on the spin of IrClBr3: the quartet is lower in PBE0-D3(BJ) and r²SCAN-D4, by up to 0.16 eV. The relaxed IrClBr3 is taken as the doublet in every method. The methods disagree on the spin of IrBr3⁺: the doublet is lower in B2GP-PLYP-D3(BJ), by up to 0.03 eV. The relaxed IrBr3⁺ is taken as the quartet in every method.", "ωB97M-V": 11.49, "PBE0-D3(BJ)": 11.33, "r²SCAN-D4": 11.27, "B2GP-PLYP-D3(BJ)": 11.3, "CCSD(T)": 11.34}], "agreement": {"margin": 0.05, "all methods": {"on_each_member's_sign": {"agree": 4, "disagree": 0}, "on_each_pair's_order": {"agree": 4, "disagree": 0, "too_close_to_tell": 2}}, "PBE0-D3(BJ) against ωB97M-V": {"on_each_member's_sign": {"agree": 4, "disagree": 0}, "on_each_pair's_order": {"agree": 4, "disagree": 0, "too_close_to_tell": 2}, "mean_difference": -0.06, "mean_absolute_difference_as_percent_of_the_mean_size": 0.8, "mean_absolute_difference_in_changes_between_members_as_percent_of_their_mean_size": 141.4}, "r²SCAN-D4 against ωB97M-V": {"on_each_member's_sign": {"agree": 4, "disagree": 0}, "on_each_pair's_order": {"agree": 4, "disagree": 0, "too_close_to_tell": 2}, "mean_difference": -0.055, "mean_absolute_difference_as_percent_of_the_mean_size": 1.4, "mean_absolute_difference_in_changes_between_members_as_percent_of_their_mean_size": 241.4}, "B2GP-PLYP-D3(BJ) against ωB97M-V": {"on_each_member's_sign": {"agree": 4, "disagree": 0}, "on_each_pair's_order": {"agree": 4, "disagree": 0, "too_close_to_tell": 2}, "mean_difference": -0.167, "mean_absolute_difference_as_percent_of_the_mean_size": 1.4, "mean_absolute_difference_in_changes_between_members_as_percent_of_their_mean_size": 25.9}, "CCSD(T) against ωB97M-V": {"on_each_member's_sign": {"agree": 4, "disagree": 0}, "on_each_pair's_order": {"agree": 4, "disagree": 0, "too_close_to_tell": 2}, "mean_difference": -0.11, "mean_absolute_difference_as_percent_of_the_mean_size": 0.9, "mean_absolute_difference_in_changes_between_members_as_percent_of_their_mean_size": 51.7}}}, {"quantity": "the threshold at 0 K of dissociative attachment, with the electron on what remains, in eV", "methods_and_checks": ["A threshold is the least energy that an electron has to bring for the parts at rest, with no barrier or resonance calculated, and a negative one means that the step gives out energy. Single points in PySCF, in a triple-zeta basis with diffuse functions (quadruple zeta for CCSD(T)), on ωB97X-D3(BJ) structures, with a shared spin–orbit shift and, unless the value is vertical, zero-point energy. A member may never have been made. Each ion has the lowest form that any start reached. Other isomers weren't searched for, and may lie lower. Thresholds of attachment aren't checked against measurements."], "members": [{"member": "e⁻ + IrCl4 → IrCl3⁻ + Cl", "note": "The quartet of IrCl3⁻ lies too close to its doublet to be sure of its spin.", "ωB97M-V": -1.47, "PBE0-D3(BJ)": -0.92, "r²SCAN-D4": -0.47, "B2GP-PLYP-D3(BJ)": -1.11, "CCSD(T)": -1.29}, {"member": "e⁻ + IrCl3Br → IrCl2Br⁻ + Cl", "note": "The doublet of IrCl3Br lies too close to its quartet to be sure of its spin. The quartet of IrCl2Br⁻ lies too close to its doublet to be sure of its spin.", "ωB97M-V": -1.48, "PBE0-D3(BJ)": -0.94, "r²SCAN-D4": -0.5, "B2GP-PLYP-D3(BJ)": -1.12, "CCSD(T)": -1.34}, {"member": "e⁻ + IrCl2Br2 → IrClBr2⁻ + Cl", "note": "The methods disagree on the spin of IrCl2Br2: the quartet is lower in PBE0-D3(BJ) and r²SCAN-D4, by up to 0.22 eV. The relaxed IrCl2Br2 is taken as the doublet in every method. The quartet of IrClBr2⁻ lies too close to its doublet to be sure of its spin.", "ωB97M-V": -1.37, "PBE0-D3(BJ)": -0.96, "r²SCAN-D4": -0.65, "B2GP-PLYP-D3(BJ)": -0.97, "CCSD(T)": -1.27}, {"member": "e⁻ + IrClBr3 → IrBr3⁻ + Cl", "note": "The methods disagree on the spin of IrClBr3: the quartet is lower in PBE0-D3(BJ) and r²SCAN-D4, by up to 0.16 eV. The relaxed IrClBr3 is taken as the doublet in every method. The quartet of IrBr3⁻ lies too close to its doublet to be sure of its spin.", "ωB97M-V": -1.35, "PBE0-D3(BJ)": -0.93, "r²SCAN-D4": -0.61, "B2GP-PLYP-D3(BJ)": -0.9, "CCSD(T)": -1.24}], "agreement": {"margin": 0.05, "all methods": {"on_each_member's_sign": {"agree": 4, "disagree": 0}, "on_each_pair's_order": {"agree": 0, "disagree": 4, "too_close_to_tell": 2}}, "PBE0-D3(BJ) against ωB97M-V": {"on_each_member's_sign": {"agree": 4, "disagree": 0}, "on_each_pair's_order": {"agree": 0, "disagree": 0, "too_close_to_tell": 6}, "mean_difference": 0.48, "mean_absolute_difference_as_percent_of_the_mean_size": 33.9, "mean_absolute_difference_in_changes_between_members_as_percent_of_their_mean_size": 110.2}, "r²SCAN-D4 against ωB97M-V": {"on_each_member's_sign": {"agree": 4, "disagree": 0}, "on_each_pair's_order": {"agree": 0, "disagree": 4, "too_close_to_tell": 2}, "mean_difference": 0.86, "mean_absolute_difference_as_percent_of_the_mean_size": 60.7, "mean_absolute_difference_in_changes_between_members_as_percent_of_their_mean_size": 220.4}, "B2GP-PLYP-D3(BJ) against ωB97M-V": {"on_each_member's_sign": {"agree": 4, "disagree": 0}, "on_each_pair's_order": {"agree": 4, "disagree": 0, "too_close_to_tell": 2}, "mean_difference": 0.392, "mean_absolute_difference_as_percent_of_the_mean_size": 27.7, "mean_absolute_difference_in_changes_between_members_as_percent_of_their_mean_size": 63.3}, "CCSD(T) against ωB97M-V": {"on_each_member's_sign": {"agree": 4, "disagree": 0}, "on_each_pair's_order": {"agree": 2, "disagree": 0, "too_close_to_tell": 4}, "mean_difference": 0.133, "mean_absolute_difference_as_percent_of_the_mean_size": 9.3, "mean_absolute_difference_in_changes_between_members_as_percent_of_their_mean_size": 55.1}}}]}